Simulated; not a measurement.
{"formula": "NbIrGe", "space_group": "F-43m", "property": "band gap under pressure", "method": {"name": "r²SCAN, from cells of slightly less and more volume with the shape and atoms relaxed, at 0 K", "program": "dft", "known_error": "In our tests of r²SCAN on nine mostly stiff crystals without moments, the gap's dE/d ln V was on average 1.0 eV from the measured one and its dE/dP 7 meV per GPa, though a soft crystal's error per GPa can be many times that."}, "notes": ["The slopes leave out spin–orbit coupling, which can change them.", "The remaining notes are on the crystal's structure and ground state.", "In an intermetallic compound, boride, carbide or silicide of a transition metal, the gap in r²SCAN can be too wide as well as too narrow."], "caution": "Some of these results are doubtful; see the notes after them.", "values": {"gap_slope_with_pressure_meV_per_GPa": -3.4, "gap_slope_with_log_volume_eV": 0.7, "least_direct_gap_slope_with_log_volume_eV": 0.37, "hydrostatic_bulk_modulus_GPa": 205}, "structure": {"cell": {"a": 5.987}, "sites": [["Nb", "4a", 0, 0, 0], ["Ir", "4c", 0.25, 0.25, 0.25], ["Ge", "4b", 0.5, 0.5, 0.5]], "relaxed_in": "r²SCAN", "starting_structure": "a calculated one from the Alexandria database"}, "ground_state": {"method": "r²SCAN", "program": "dft", "energy_above_hull_meV_per_atom": 0, "band_gap_eV": 0.85, "band_gap_with_spin_orbit_eV": 0.82, "magnetic_order": "none"}, "notes_on_the_results": {"notes": ["With 2% less and more volume (steps of 0.02 in ln V), and the shape and atoms relaxed, the pressure changes by +4.29 and −3.93 GPa, which is a bulk modulus of 205 GPa.", "The r²SCAN gap changes by −15 meV when squeezed and by +13 meV when stretched, so dE/d ln V is 0.70 eV and dE/dP is −3.4 meV per GPa.", "The least direct gap changes by −9 meV when squeezed and by +6 meV when stretched, so its dE/d ln V is 0.37 eV and its dE/dP is −1.8 meV per GPa.", "A slope of under 1 eV in the volume is within the method's error, so even its sign is unsure."]}, "run_times": {"this_property": ["r²SCAN relaxation in a fixed cell, 3 runs (3 atoms, 9×9×9 k-mesh, 1 step): 6 to 7 s each on 4 vCPUs (AMD EPYC), summing to 19 s.", "r²SCAN single point with band energies, 3 runs (3 atoms, 432 k-points, bands at 34 k-points): 5 s each on 4 vCPUs (AMD EPYC), summing to 15 s.", "Together these used 2.3 vCPU-minutes."]}}